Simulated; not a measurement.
{"formula": "Mn3(BO3)2", "space_group": "Pnnm", "property": "infrared spectrum", "method": {"name": "PBEsol+U (U = 3.9 eV on Mn), from the harmonic vibrations at Γ and the Born charges", "program": "dft", "known_error": "In our tests of r²SCAN on 200 measured infrared and Raman lines of 41 crystals, half of the frequencies were within 1.6% and nine in ten within 7%, soft ones worst, but no intensity was compared with a measurement; none of those tests was in PBEsol+U."}, "notes": ["By symmetry, the optical modes are 8Ag + 8B1g + 7B2g + 7B3g, seen in Raman spectra alone; 6B1u + 10B2u + 10B3u, seen in infrared spectra alone; and 7Au, seen in neither.", "The magnetic order has less symmetry than the atoms, and the modes are averaged over its domains, so any splitting that it causes is left out.", "The lines are at their harmonic, transverse frequencies. Stability away from Γ wasn't calculated. Only some are described one by one, mostly the strongest. Intensities are areas, averaged over directions and for a mole of the formula as it's written. A relative one has the largest as 100, and is null where symmetry forbids the line. Brackets give the direction of the field that is absorbed. Only the main shares of the kinetic energy are given. A line with no motion named may still stretch bonds.", "The remaining notes are on the crystal's structure and ground state.", "A non-collinear magnetic order, of which none was calculated, may be lower.", "In our tests on oxides of divalent Mn or Ni, the gap in r²SCAN with a U was mostly too narrow, by up to 1.8 eV.", "r²SCAN+U can choose the wrong magnetic order, or give one to a crystal that really has none."], "caution": "Some of these results are doubtful; see the notes after them.", "values": {"infrared_active_lines": 26, "strongest_line_cm-1": 1237, "its_intensity_km_per_mol": 2525, "total_intensity_km_per_mol": 8061, "highest_polar_longitudinal_frequency_cm-1": 1359, "lines": [{"frequency_cm-1": 104, "symmetry": "Au", "relative_intensity": null, "raman_active": false, "kinetic_energy": "Mn 92%"}, {"frequency_cm-1": 206, "symmetry": "B2u (∥ b)", "relative_intensity": 8, "raman_active": false, "kinetic_energy": "Mn 81%, O 16%"}, {"frequency_cm-1": 252, "symmetry": "B1u (∥ c)", "relative_intensity": 26, "raman_active": false, "kinetic_energy": "Mn 54%, O 41%", "motion": "stretches Mn–O"}, {"frequency_cm-1": 265, "symmetry": "B2u (∥ b)", "relative_intensity": 23, "raman_active": false, "kinetic_energy": "Mn 51%, O 40%", "motion": "stretches Mn–O"}, {"frequency_cm-1": 283, "symmetry": "B3u (∥ a)", "relative_intensity": 30, "raman_active": false, "kinetic_energy": "Mn 47%, O 46%", "motion": "stretches Mn–O"}, {"frequency_cm-1": 647, "symmetry": "B2u (∥ b)", "relative_intensity": 20, "raman_active": false, "kinetic_energy": "B 61%, O 39%", "motion": "bends BO₃ groups"}, {"frequency_cm-1": 1151, "symmetry": "B1u (∥ c)", "relative_intensity": 82, "raman_active": false, "kinetic_energy": "B 75%, O 25%", "motion": "stretches B–O antisymmetrically"}, {"frequency_cm-1": 1237, "symmetry": "B3u (∥ a)", "relative_intensity": 100, "raman_active": false, "kinetic_energy": "B 77%, O 23%", "motion": "stretches B–O antisymmetrically"}, {"frequency_cm-1": 1252, "symmetry": "B2u (∥ b)", "relative_intensity": 9, "raman_active": false, "kinetic_energy": "B 77%, O 23%", "motion": "stretches B–O antisymmetrically"}, {"frequency_cm-1": 1255, "symmetry": "Au", "relative_intensity": null, "raman_active": false, "kinetic_energy": "B 71%, O 29%", "motion": "stretches B–O antisymmetrically"}], "all_absorbing_lines_cm-1": [105, 118, 128, 155, 159, 206, 207, 252, 259, 265, 283, 302, 305, 344, 358, 431, 557, 589, 589, 647, 647, 874, 875, 1151, 1237, 1252], "their_relative_intensities": [0, 1, 3, 1, 0, 8, 0, 26, 0, 23, 30, 4, 0, 0, 1, 1, 1, 0, 6, 3, 20, 0, 0, 82, 100, 9]}, "structure": {"cell": {"a": 4.653, "b": 5.694, "c": 8.73}, "sites": [["Mn", "2a", 0, 0, 0], ["Mn", "4f", 0, 0.5, 0.1885], ["B", "4g", 0.4614, 0.2575, 0], ["O", "4g", 0.253, 0.6817, 0], ["O", "8h", 0.1886, 0.7129, 0.3653]], "relaxed_in": "r²SCAN+U (U = 1.7 eV on Mn)", "starting_structure": "a measured one from the Crystallography Open Database"}, "ground_state": {"method": "r²SCAN+U", "program": "dft", "energy_above_hull_meV_per_atom": 0, "magnetic_order": "antiferromagnetic", "kind_of_order_is_decided_in_this_method": false}, "notes_on_the_results": {"notes": ["Perturbation theory here doesn't take r²SCAN+U with spin, so the crystal was relaxed again in PBEsol+U, with a U of 3.9 eV on Mn. These results are for that crystal, and the structure that is given is the one from which it began. The new cell is 0.5% smaller, and its gap on the k-mesh is 2.88 eV.", "The second strongest line, at 1151 cm⁻¹, is 82% as strong as the strongest, so a small error could make them change places.", "The Born charges, as means over directions and each element's atoms, are 2.40 for Mn, 2.15 for B and −1.92 for O.", "The remaining notes are on the crystal's structure and ground state.", "The magnetic order is undecided, since the lowest states are too close to rank with confidence.", "The gap depends on the order: in r²SCAN+U and on the same k-points, another state, with a net moment of 5.0 μB per formula unit, has a gap that is 0.17 eV narrower."]}, "run_times": {"this_property": ["PBEsol+U single point (22 atoms, 36 k-points, spin-polarised): 16 s on 4 vCPUs (AMD EPYC).", "PBEsol+U single point (22 atoms, 180 k-points, spin-polarised): 23 s on 16 vCPUs (AMD EPYC).", "PBEsol+U relaxation (22 atoms, 36 k-points, spin-polarised, 6 steps): 45 s on 16 vCPUs (Intel Xeon).", "PBEsol+U single point with band energies, 2 runs (22 atoms, 180 k-points, spin-polarised): 40 s (bands at 25 k-points) and 41 s (bands at 99 k-points) on 16 vCPUs (AMD EPYC).", "PBEsol+U DFPT Γ-point phonons, permittivity and Born charges with their ground state (22 atoms, 72 k-points, 192-point k-mesh for the field's response in a reduced basis, spin-polarised): 21 min on 16 vCPUs (AMD EPYC).", "Together these used 6.3 vCPU-hours."]}}